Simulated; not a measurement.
{"formula": "HfRh2Au", "space_group": "P4/mmm", "property": "Bader charges", "method": {"name": "r²SCAN, with Bader's analysis of the density", "program": "our DFT code", "known_error": "In our tests on over 100 crystals, our DFT code's and VASP's mean charges of an element differed by 0.01 e in the median, and by about 0.3 e at most, in perchlorates, where our DFT code's match a calculation with all the electrons."}, "notes": ["A Bader charge is not an oxidation state: in a salt it's usually smaller, and in an alloy it also counts how the atoms share the space.", "Our own script averages the atoms' charges, and gives any maximum of the density on a bond between two like atoms of a non-metal or metalloid to those atoms.", "Electrons between the atoms, as in an electride, count as an atom's unless the density has a maximum there.", "The values leave out spin–orbit coupling."], "caution": "The crystal's structure or ground state is in some doubt; see the notes after the results.", "structure": {"cell": {"a": 4.076, "c": 3.801}, "sites": [["Hf", "1a", 0, 0, 0], ["Rh", "2e", 0, 0.5, 0.5], ["Au", "1c", 0.5, 0.5, 0]], "relaxed_in": "r²SCAN", "starting_structure": "a calculated one from the Alexandria database"}, "values": {"mean_charges_e": {"Hf": 1.84, "Rh": -0.54, "Au": -0.75}, "mean_basin_volumes_Å3": {"Hf": 12.0, "Rh": 16.4, "Au": 18.3}}, "ground_state": {"method": "r²SCAN", "program": "our DFT code", "energy_above_hull_meV_per_atom": 0, "magnetic_order": "ferromagnetic", "kind_of_order_is_decided_in_this_method": false}, "notes_on_the_results": {"notes": ["The remaining notes are on the crystal's structure and ground state.", "The magnetic order is undecided, since the lowest states are too close to rank with confidence. DFT often gives a metal weak moments that the real one lacks, so this one's may not be real."]}, "run_times": {"this_property": ["Our DFT code, r²SCAN single point with Bader charges (4 atoms, 3,072 k-points, spin-polarised): 75 s on 4 vCPUs (AMD EPYC)."]}}